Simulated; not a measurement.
{"formula": "Fe3ZnGe", "space_group": "R-3m", "property": "magnetocrystalline anisotropy and orbital moments", "method": {"name": "r²SCAN with spin–orbit coupling, in the projected form, by second variation, summed by tetrahedra, without the spins' canting", "program": "dft", "known_error": "On 20 ferromagnetic metals in our tests, given their measured structures and orders, it had the measured easy direction for 16 and the anisotropy constant within a factor of two for 10, but another order can reverse its sign. r²SCAN has no unique form for spins that can tilt. On 60 random magnets with small cells, in the DFT code but with smearing, older PAW data and coarser k-meshes, the spin–orbit part in its multicollinear form, which we trust less, differed from the projected form's by a median of 21%, and had the other sign for 6."}, "notes": ["The anisotropy is for 0 K, and includes the dipolar energy. We haven't tested the orbital moments against measurements.", "The remaining notes are on the crystal's structure and ground state.", "r²SCAN puts the magnetic metals Cr, Fe and Co too low in energy beside many of their compounds, so one that has been made can seem unstable, most of all where that element is among its competing phases.", "r²SCAN can give a metal moments that are too large, or that the real one lacks, and can choose the wrong order."], "structure": {"cell": {"a": 5.074, "c": 18.356}, "sites": [["Fe", "18h", 0.167, 0.833, 0.2229], ["Zn", "6c", 0, 0, 0.1026], ["Ge", "6c", 0, 0, 0.3322]], "relaxed_in": "r²SCAN", "starting_structure": "a calculated one from the Alexandria database"}, "values": {"anisotropy_constant_MJ_per_m3": -1.09, "anisotropy_energy_meV_per_magnetic_atom": -0.16, "easy_plane_at_right_angles_to": "c", "direction_is_clear_of_the_k_point_error": true, "orbital_moments_μB": {"spins along c": {"Fe": 0.05, "Zn": -0.003}, "spins along a": {"Fe": 0.059, "Zn": -0.002}}}, "ground_state": {"method": "r²SCAN", "program": "dft", "energy_above_hull_meV_per_atom": 144, "magnetic_order": "antiferromagnetic"}, "notes_on_the_results": {"notes": ["In the calculated order, spins are parallel out to 3.58 Å, and opposed in all of the Fe–Fe pairs at 4.06 Å and in none at 4.39 Å. The real crystal's pattern can be another.", "Spin–orbit coupling is added to the collinear state by second variation. In r²SCAN the spin moments within atomic spheres are Fe ±2.58, Zn ±0.09 μB.", "The spins lie in the plane at right angles to c. Along c they cost 0.155 meV per magnetic atom more, so K = −1.09 MJ/m³, to within about 0.06 from the k-points and how they are summed.", "In meV per magnetic atom, the energy along a less that along c is made of −0.051 from spin–orbit coupling in second variation with smearing, +0.018 from removing the smearing and −0.123 from the dipolar fields between the atoms (without a sample's shape). Half the change in each element's spin–orbit energy is Fe −0.041, Zn −0.005, Ge −0.005. That splits what two elements cause together equally between them, and would add up to the first part if second order were exact.", "Orbital moments are means over a site's atoms, projected on orthogonalised (Löwdin) atomic orbitals, in second variation, and positive where parallel to the atom's spin.", "The dipolar part is summed over the spin density of the run without spin–orbit coupling. It leaves out each atom's field on itself, taking an atom to be all the points that lie nearest to it. With touching spheres as the atoms, it would be −0.122 meV per magnetic atom, in place of −0.123.", "In its projected form, r²SCAN sees the spin density only along the direction that is being tested, so a tilt of the spins away from that direction has no exchange field. Symmetry lets the spins cant when they lie along some of these directions. The projected form leaves out the energy of that canting, which can exceed the whole anisotropy, and reverse its sign.", "The finest k-mesh has 1,352 points. The directions' energies are summed on it by tetrahedra, which have no smearing but converge more slowly with the k-mesh. The density, the spin and orbital moments and the elements' shares have a Gaussian smearing of 0.1 eV. The PAW data and the cutoff, of 561 eV, are the defaults of the DFT code."]}, "run_times": {"this_property": ["r²SCAN single point (20 atoms, 169 k-points, spin-polarised): 20 s on 8 vCPUs (Intel Xeon).", "NumPy and SciPy, dipolar sum over the spin density: 5 s on 8 vCPUs (Intel Xeon).", "r²SCAN single point with force-theorem magnetic anisotropy, continued from the converged state, 2 runs (20 atoms, 169 k-points, spin-polarised): 1.8 min and 4.5 min (1,352-point k-mesh for the non-self-consistent bands) on 8 vCPUs (Intel Xeon).", "Together these used 53 vCPU-minutes."]}}